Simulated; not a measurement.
{"compound": "Ti(C12H21Si)2", "formula": "C24H42Si2Ti", "g_per_mol": 434.6, "ligands_with_charges_guessed_from_their_bond_lengths": {"C12H21Si": "Cc1c(C)c([Si](C)(C)C)[c-](C)c1C, bound by 5 C"}, "crystal": "The start is a measured structure (at 293 K, Horáček et al., 1999, doi:10.1021/om990286k; COD 4077799). As it's used here, it's in Cmce and is made of molecules, with 2 C24H42Si2Ti in a primitive cell.", "method": "Plane-wave PAW DFT in VASP 6.6.1, at 520 eV, without spin–orbit coupling. rev-vdW-DF2 relaxed the crystal, with its cell and in its starting symmetry unless a mode at Γ proved clearly unstable, and the free molecule. r²SCAN-D4, r²SCAN+rVV10 and, in all but the dearest crystals, PBE0-D4 are single points on those structures. The compound is taken to stay this crystal and to evaporate whole: melting, other crystal forms, the loss of a ligand and decomposition weren't calculated, so a value doesn't show that it can be sublimed. Each molecule is in a cube that keeps it over 9 Å from its images, with a dipole correction. The crystal's k-mesh is 2×2×1 for its energies, in a primitive cell of 8.9×8.9×16.0 Å, and repeats over at least 10.5 Å for its relaxation. PBE0's exact exchange is cut off at 7 Å in both phases. No larger or smaller molecule was tried in the vapour. Its vibrations weren't calculated, so it has no vapour pressure, and the crystal's stability is untested.", "known_errors": ["In a check against measurements, rev-vdW-DF2 met our marks for enthalpies and temperatures, but missed our mark for changes between like compounds. They're mostly halides, carbonyls, cyclopentadienyls and β-diketonates, with no amide or alkoxide. Some vibrations, single points and gases' shapes were redone after its first scores.", "On 69 measured crystals the enthalpy's mean error was 13% in rev-vdW-DF2, 13% in r²SCAN-D4, 19% in r²SCAN+rVV10 and 11% in PBE0-D4, with biases of +8%, +3%, +17% and +3%. Part of that is the measurements', as two of one compound differ by 13% on average, in the 39 that have several. In rev-vdW-DF2 the change between 92 like pairs was off by 14 kJ/mol (81% of its mean size), with the right sign in 40 of the 53 changes of 10 kJ/mol or more.", "On 29, the kelvins at which a measured pressure is reached were off by 8%, 12%, 8% and 12%, in that order of methods, and the pressures by a mean 1.0, 1.6, 1.0 and 1.7 powers of ten. For the 16 metal-organics, hypothetical packings included, log10 of the calculated pressure over the measured one averaged +1.2, +1.9, +0.1 and +2.4, and 9 M(acac)3's entropies of sublimation were 12 to 20% too high, which r²SCAN+rVV10's high enthalpies offset.", "Hypothetical packings were off by 24% in 25 enthalpies and 15% in 6 temperatures, in rev-vdW-DF2. The worst temperature, ZrBr4's, was off by -44%.", "A second DFT program, our DFT code, repeated 44 early crystals' static energies on the same structures. It differed by a mean 1.5% in r²SCAN+rVV10, but was always lower in rev-vdW-DF2: by 4 to 7% for compounds with carbon, and by up to 18% for halides.", "In small crystals, 680 eV (six tested) or finer grids (five) moved the static energies by 0.6% at most. Another 3 Å on the least vacuum and the mesh's least repeat (eleven) moved them by up to 0.3%, or 2% in SbI3. A larger cell for the vibrations moved six crystals' entropies by up to 1.6%, and their lowest optical modes by up to 7%, but in 39 whose first cell had forces of over 0.04 eV/Å it moved the entropy by up to 6%, and in 17 of those a low mode by 10 to 58%. ", "For a random 30 early molecules of over 35 atoms, a longer search of the gas's shapes, from another seed, gained at most 0.6 kJ/mol (0.3% of the static energy). "], "spin": {"net_unpaired_electrons": "2", "about": "The lowest that was found in r²SCAN, for the molecule in its starting shape. It's held in both phases, with the crystal's molecules parallel.", "others_in_kJ_per_mol_above_it": {"0": 69}}, "sublimation": [{"change": "Ti(C12H21Si)2, crystal → Ti(C12H21Si)2, gas", "static_energy_kJ_per_mol": {"rev-vdW-DF2": 130.4, "r²SCAN-D4": 104.6, "r²SCAN+rVV10": 125.4, "PBE0-D4": 105.6, "range": "25.8 kJ/mol, 22% of their mean size"}, "enthalpy_at_298_K_kJ_per_mol_guessed_as_2RT_less": {"rev-vdW-DF2": 125.4, "r²SCAN-D4": 99.7, "r²SCAN+rVV10": 120.5, "PBE0-D4": 100.7, "range": "25.7 kJ/mol, 23% of their mean size"}}], "parts_of_the_first_static_energy_kJ_per_mol": {"parting_the_rigid_molecules_in_rev-vdW-DF2": 151.0, "their_relaxing_in_the_gas_in_rev-vdW-DF2": -20.7, "the_D4_term_of_r²SCAN-D4": 88.2, "the_D4_term_of_PBE0-D4": 140.1}, "in_rev-vdW-DF2": {"mean_bonds_Å": {"measured": {"Ti–C": 2.352}, "relaxed_crystal": {"Ti–C": 2.307}, "gas": {"Ti–C": 2.33}}, "crystal": {"density_g_per_cm3": 1.158, "short_contacts_between_molecules_Å": {"C···H": 2.53, "H···H": 2.15, "C···C": 3.63}, "space_group": "Cmce", "hall_symbol": "-C 2ac 2", "cell_Å_and_degrees": [13.992, 11.144, 15.984, 90.0, 90.0, 90.0], "fractional_sites": "Ti 0.0000 0.0000 0.0000; Si 0.5000 0.4117 0.7696; C 0.3850 0.7703 0.9865; C 0.8136 0.0549 0.8756; C 0.3914 0.3120 0.7694; C 0.5000 0.4990 0.6682; C 0.4487 0.6814 0.9434; C 0.4171 0.5845 0.8913; C 0.5000 0.5232 0.8574; H 0.3266 0.7263 0.0212; H 0.3512 0.8320 0.9409; H 0.4249 0.8260 0.0314; H 0.8000 0.9576 0.8754; H 0.7889 0.0903 0.8146; H 0.7673 0.0951 0.9238; H 0.3771 0.2709 0.8308; H 0.4042 0.2392 0.7241; H 0.8267 0.8604 0.7495; H 0.9363 0.0571 0.6640; H 0.5000 0.4381 0.6138"}, "gas": {"Ti(C12H21Si)2": {"search": "The learned potential OrbMol-v2 relaxed 32 shaken starts, with any groups turned, and no other isomer tried. DFT relaxed the shape that it has in the crystal's start, and the potential's lowest. The second ended lower, by 10.2 kJ/mol. One ring was then turned halfway to its next atom and it was relaxed again, which gained under 0.3 kJ/mol, if anything.", "ligand_atoms_at_bonding_distance": "Ti has 10 C", "dipole_D_in_r²SCAN": 0.61, "structure_Å": "Ti 0.209 -0.104 -0.073; Si 0.847 2.230 2.682; Si -2.830 -1.244 -1.840; C 3.051 0.286 -2.052; C 0.526 2.007 -2.831; C 2.212 -2.946 -0.214; C 0.503 -2.520 2.396; C 3.382 0.311 1.103; C -0.802 3.114 -0.183; C 0.431 -2.222 -2.747; C -2.379 -1.442 1.541; C 2.084 1.493 3.898; C -0.860 1.682 3.285; C 0.954 4.110 2.822; C -2.445 -0.766 -3.623; C -3.795 0.200 -1.092; C -3.963 -2.755 -1.877; C 2.104 0.911 -1.072; C 0.958 1.687 -1.432; C 0.825 -2.376 -0.184; C 0.045 -2.197 1.005; C 2.238 0.929 0.352; C 0.388 2.196 -0.231; C 0.011 -2.048 -1.315; C -1.252 -1.770 0.602; C 1.167 1.732 0.905; C -1.300 -1.653 -0.842; H 3.601 -0.561 -1.618; H 3.805 1.021 -2.389; H 2.531 -0.078 -2.951; H -0.550 2.232 -2.887; H 1.065 2.891 -3.221; H 0.729 1.175 -3.522; H 2.181 -4.050 -0.201; H 2.803 -2.629 0.659; H 2.765 -2.649 -1.116; H -0.049 -1.948 3.156; H 0.365 -3.593 2.625; H 1.572 -2.296 2.531; H 3.054 -0.207 2.016; H 4.118 1.076 1.409; H 3.919 -0.419 0.480; H -1.395 2.990 0.736; H -0.484 4.172 -0.218; H -1.476 2.951 -1.037; H 0.177 -1.351 -3.368; H -0.063 -3.101 -3.200; H 1.515 -2.386 -2.828; H -3.295 -1.992 1.266; H -2.129 -1.715 2.576; H -2.646 -0.370 1.541; H 2.024 0.395 3.940; H 1.848 1.876 4.905; H 3.124 1.772 3.671; H -0.923 0.583 3.321; H -1.036 2.061 4.306; H -1.689 2.044 2.655; H 0.804 4.435 3.864; H 0.197 4.614 2.202; H 1.944 4.469 2.495; H -3.383 -0.453 -4.111; H -2.031 -1.601 -4.207; H -1.741 0.079 -3.683; H -3.148 1.077 -0.929; H -4.595 0.503 -1.788; H -4.271 -0.053 -0.134; H -3.456 -3.610 -2.354; H -4.887 -2.551 -2.443; H -4.253 -3.068 -0.862"}}}, "run_times": ["r²SCAN single point on a molecule, to choose its spin, in VASP, 2 runs (69 atoms): 73 to 114 s each on 32 vCPUs (AMD EPYC, Intel Xeon).", "rev-vdW-DF2 relaxation of a crystal and its cell in VASP (138 atoms): 3,918 s on 16 vCPUs (AMD EPYC).", "single points on a crystal, up to r²SCAN+rVV10, in VASP (138 atoms): 1,678 s on 16 vCPUs (AMD EPYC).", "single points on a crystal, up to PBE0, in VASP (138 atoms): 32,902 s on 16 vCPUs (AMD EPYC).", "rev-vdW-DF2 single point on a molecule in its crystal's shape, in VASP (69 atoms): 3,139 s on 32 vCPUs (AMD EPYC).", "a search of a molecule's shapes, with the learned potential OrbMol-v2 (69 atoms): 256 s on 8 vCPUs (Intel Xeon).", "rev-vdW-DF2 relaxation of a molecule in VASP, 3 runs (69 atoms): 760 to 2,171 s each on 32 vCPUs (AMD EPYC, Intel Xeon).", "single points on a molecule, up to r²SCAN+rVV10, in VASP (69 atoms): 3,901 s on 32 vCPUs (AMD EPYC).", "single points on a molecule, up to PBE0, in VASP (69 atoms): 2,782 s on 32 vCPUs (Intel Xeon)."]}